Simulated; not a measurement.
{"series": "Ge in place of P at the dislocations of InP", "what_changes": "the dislocation", "about": "These values are gathered from the members' own records, and the series may have further members that aren't given here. A pair of members is compared in the methods that have both. The methods disagree on it if two put it in opposite orders, each by more than any stated margin, and it's otherwise too close to tell if one is within that margin. Signs are counted likewise. A percentage is null where the mean size is within the margin. Agreement between methods doesn't show that they're right.", "quantities": [{"quantity": "the binding energy at the best place found, with the Fermi level at mid-gap unless a note says otherwise, in eV (positive for attraction)", "methods_and_checks": ["Plane-wave PAW DFT, on periodic arrays of dislocations 1 to 4 nm apart. r²SCAN relaxed the structures, and the other methods are single points. This kind of calculation missed its small check against measurements. In Si, r²SCAN binds neutral O 44% and neutral B 90% more strongly than measured, and neutral Au 53% more weakly, though measurements average over sites. A weaker check of sites, mostly against images of nitride alloys, passed with 9 of 10: in eight cases in GaN, AlN and diamond (four from one experiment) r²SCAN puts the solute on the observed side of the core, as its size alone would, and in GaN it picks the dislocation that gathers more Al, but not the one that gathers more Mg. Binding energies in other hosts, and the charge levels, are unchecked."], "members": [{"member": "30° Shockley partial (In core)", "note": "Its charge is +1 at the core and −1 in the perfect crystal. Its Fermi level is 65% of the way up the gap. Its record lists doubts.", "r²SCAN": 0.47, "HSE06": 0.6, "dielectric-dependent r²SCAN hybrid": 0.4}, {"member": "30° Shockley partial (P core)", "note": "Its charge is −1 at the core and −1 in the perfect crystal. Its record lists doubts.", "HSE06": 0.65, "dielectric-dependent r²SCAN hybrid": 0.65}, {"member": "90° Shockley partial (In core; double period)", "note": "Its charge is +1 at the core and −1 in the perfect crystal. Its Fermi level is 64% of the way up the gap. Its record lists doubts."}, {"member": "90° Shockley partial (P core; double period)", "note": "Its charge is −1 at the core and −1 in the perfect crystal. Its record lists doubts.", "r²SCAN": 1.01, "HSE06": 1.05, "dielectric-dependent r²SCAN hybrid": 1.04}, {"member": "perfect 60° dislocation (In core)", "note": "Its charge is −1 at the core and −1 in the perfect crystal. Its record lists doubts.", "r²SCAN": 0.8, "HSE06": 0.84, "dielectric-dependent r²SCAN hybrid": 0.82}, {"member": "perfect 60° dislocation (P core)", "note": "Its charge is +1 at the core and −1 in the perfect crystal. Its Fermi level is 63% of the way up the gap. Its record lists doubts.", "r²SCAN": 1.05, "HSE06": 1.24, "dielectric-dependent r²SCAN hybrid": 1.01}, {"member": "Lomer edge dislocation (In core)", "note": "Its charge is +1 at the core and −1 in the perfect crystal. Its record lists doubts.", "r²SCAN": 0.6}, {"member": "Lomer edge dislocation (P core)", "note": "Its charge is −1 at the core and −1 in the perfect crystal. Its record lists doubts."}, {"member": "perfect screw dislocation (glide set)", "note": "Its charge is +1 at the core and −1 in the perfect crystal. Its record lists doubts.", "r²SCAN": 0.6, "HSE06": 0.92, "dielectric-dependent r²SCAN hybrid": 0.72}]}]}